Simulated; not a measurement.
{"formula": "Ta3Mn4Al", "space_group": "P4/mmm", "property": "plasma frequency and Fermi velocity", "method": {"name": "r²SCAN", "program": "The DFT code and BoltzTraP2 26.3.1", "known_error": "In our tests on 28 metals, its plasma frequencies missed the measured ones by 13% in the median and were mostly too high, most of all in the magnets Fe and FeSn, at 1.7 and 2.6 times the measured."}, "notes": ["BoltzTraP2 interpolated the bands from 180 irreducible k-points. The sums over the Fermi surface are at 300 K, without spin–orbit coupling. The plasma frequency is Drude's, unscreened. All electrons are taken to have one mean free path λ, which isn't calculated. Correlations that make electrons heavier are left out.", "These are the figures of the magnetic order that is given, and can change much with that order.", "The remaining notes are on the crystal's structure and ground state.", "r²SCAN can give a metal moments that are too large, or that the real one lacks, and can choose the wrong order.", "r²SCAN's large moments on Mn made several metals' volumes over 5% too large in our tests."], "values": {"plasma_frequency_eV": 3.55, "rms_fermi_velocity_1e5_m_per_s": 4.57, "resistivity_times_mean_free_path_1e-16_ohm_m2": 19.3, "lowest_plasma_frequency_eV": 1.63, "highest_plasma_frequency_eV": 4.2, "resistivity_times_mean_free_path_along_best_axis_1e-16_ohm_m2": 14.2, "resistivity_times_mean_free_path_along_worst_axis_1e-16_ohm_m2": 70.0, "spin_polarisation_of_current_percent": 2}, "structure": {"cell": {"a": 3.059, "c": 12.466}, "sites": [["Ta", "1a", 0, 0, 0], ["Ta", "2g", 0, 0, 0.2432], ["Mn", "2h", 0.5, 0.5, 0.1227], ["Mn", "2h", 0.5, 0.5, 0.3764], ["Al", "1b", 0, 0, 0.5]], "relaxed_in": "r²SCAN", "starting_structure": "a calculated one from the Alexandria database"}, "ground_state": {"method": "r²SCAN", "program": "dft", "energy_above_hull_meV_per_atom": 68, "magnetic_order": "ferromagnetic"}, "notes_on_the_results": {"notes": ["The plasma frequency is 4.20 eV in the ab plane and 1.63 along c, with a root mean square of 3.55.", "The resistivity times λ is 14.2 × 10⁻¹⁶ Ω m² in the ab plane and 70.0 along c, with a harmonic mean of 19.3.", "The mean plasma frequency is 2.53 eV for the majority spin and 2.49 eV for the minority spin, which add in squares. In these sums the two spins have 0.13 and 0.21 states per eV and atom, with root-mean-square velocities of 5.32 and 4.06 × 10⁵ m/s. With one relaxation time, the current's spin polarisation is 2%, in favour of the majority spin."]}, "run_times": {"this_property": ["r²SCAN single point with band energies, 3 runs (8 atoms, 768 k-points, spin-polarised): from 10 s (bands at 84 k-points) to 17 s (bands at 320 k-points) on 16 vCPUs (AMD EPYC), summing to 44 s.", "BoltzTraP2, band interpolation and Boltzmann transport, 2 runs (8 atoms, 10 bands): 8 s (84 irreducible k-points) and 9 s (180 irreducible k-points) on 4 vCPUs (AMD EPYC).", "Together these used 13 vCPU-minutes."]}}